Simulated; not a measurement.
{"formula": "Ba2ScGeS5", "space_group": "Cmc2_1", "property": "Bader charges", "method": {"name": "r²SCAN+rVV10, with Bader's analysis of the density", "program": "our DFT code", "known_error": "In our tests on over 100 crystals, our DFT code's and VASP's mean charges of an element differed by 0.01 e in the median, and by about 0.3 e at most, in perchlorates, where our DFT code's match a calculation with all the electrons."}, "notes": ["Sites are numbered by element in the order of the structure's list, and are given only where an element's atoms differ by 0.05 e or more.", "A Bader charge is not an oxidation state: in a salt it's usually smaller, and in an alloy it also counts how the atoms share the space.", "Our own script averages the atoms' charges, and gives any maximum of the density on a bond between two like atoms of a non-metal or metalloid to those atoms.", "Electrons between the atoms, as in an electride, count as an atom's unless the density has a maximum there."], "values": {"mean_charges_e": {"Ba": 1.49, "Sc": 1.87, "Ge": 1.09, "S": -1.19}, "charges_of_unlike_sites_e": {"S1": -0.95, "S2": -1.34, "S3": -1.21, "S4": -1.33, "S5": -1.12}, "mean_basin_volumes_Å3": {"Ba": 25.9, "Sc": 10.9, "Ge": 15.1, "S": 30.0}}, "structure": {"cell": {"a": 4.225, "b": 17.455, "c": 12.343}, "sites": [["Ba", "4a", 0, 0.1204, 0], ["Ba", "4a", 0, 0.1299, 0.3663], ["Sc", "4a", 0, 0.2059, 0.6626], ["Ge", "4a", 0, 0.4424, 0.2452], ["S", "4a", 0, 0.048, 0.6663], ["S", "4a", 0, 0.2987, 0.0342], ["S", "4a", 0, 0.315, 0.3069], ["S", "4a", 0, 0.345, 0.6808], ["S", "4a", 0, 0.5, 0.4082]], "relaxed_in": "r²SCAN+rVV10", "starting_structure": "a calculated one from the Alexandria database"}, "ground_state": {"method": "r²SCAN+rVV10", "program": "our DFT code", "energy_above_hull_meV_per_atom": 85, "magnetic_order": "none"}, "run_times": {"this_property": ["Our DFT code, r²SCAN+rVV10 single point with Bader charges (18 atoms, 192 k-points): 27 s on 16 vCPUs (AMD EPYC)."]}}